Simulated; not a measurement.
{"formula": "CaCuZn2", "space_group": "R3m", "property": "orbital make-up of the electronic states", "method": {"name": "r²SCAN, with Löwdin's projections of the states", "program": "our DFT code", "known_error": "In our tests on 61 crystals, our DFT code and VASP agreed within 0.05 eV on a centre and 1 point on a share nine times in ten, but another choice of orbitals often changes a share by 10 to 60% of itself, and typically moves a centre by 0.1 eV, or by 0.3 for an early metal's d and 0.7 for a metal's p."}, "notes": ["Our DFT code projects the states on free atoms' orbitals, made orthogonal by Löwdin's method, and our own script averages over energy, so counts and shares are approximate.", "A shell's centre is the mean energy of the middle 80% of its filled states, over all its element's atoms, and its marks are the means around their 10% and 90% points. Its count includes its share of the bonds, so a formally empty shell has one too.", "In our tests against measurement (in arXiv:1505.05245 and arXiv:2007.11150), r²SCAN put the d states of Zn and Cd 1.6 to 3.2 eV too high.", "Energies are from the Fermi level, and states are counted down to −12 eV, or −17 for Zn 3d. A shell may have gaps between its marks, so its centre is a mean and needn't be a level. Weight in a distant band can pull a mark far out, and the centre too.", "Densities of states are of both spins, and are converged to about 5%, except beside narrow peaks and in dips. Those at the Fermi level are averaged over about 0.1 eV, so beside a steep edge they take in its tail.", "The empty d shell of Ca is projected on for the shares, and not for the counts.", "The d shell of Ca is wide enough to take in part of the neighbours' states, so its weight at the Fermi level can be too high."], "caution": "Some of these results are doubtful; see the notes after them.", "values": {"filled_shells": {"Cu 3d": {"electrons_per_atom": 9.8, "centre_eV": -3.21, "lower_mark_eV": -3.9, "upper_mark_eV": -2.7}, "Zn 3d": {"electrons_per_atom": 10.0, "centre_eV": -7.48, "lower_mark_eV": -8.0, "upper_mark_eV": -7.0}}, "states_at_the_fermi_level_per_eV_per_atom": 0.43, "mean_states_per_eV_per_atom_in_ranges_from_the_fermi_level": {"−1.5 to 0 eV": 0.39, "−0.3 to 0 eV": 0.42, "0 to 0.3 eV": 0.42, "0 to 1.5 eV": 0.47}, "shares_at_the_fermi_level_percent": {"Ca 3d": 29, "Cu 3d": 4, "Zn 3d": 1, "the rest": 66}, "states_at_the_fermi_level_per_eV_per_atom_of_its_element": {"Ca 3d": 0.49, "Cu 3d": 0.075, "Zn 3d": 0.008}}, "structure": {"cell": {"a": 4.243, "c": 15.136}, "sites": [["Ca", "3a", 0, 0, 0], ["Cu", "3a", 0, 0, 0.1919], ["Zn", "3a", 0, 0, 0.5136], ["Zn", "3a", 0, 0, 0.8056]], "relaxed_in": "r²SCAN", "starting_structure": "a calculated one from the Alexandria database"}, "ground_state": {"method": "r²SCAN", "program": "our DFT code", "energy_above_hull_meV_per_atom": 40, "magnetic_order": "none"}, "notes_on_the_results": {"notes": ["Within 1.5 eV of the Fermi level the density of states, per eV and atom and averaged over about 0.1 eV, is highest (0.58) at +1.25 eV. Within 1.5 eV of the Fermi level it is lowest (0.34) at −0.95 eV.", "The rest of the states lies in shells that aren't named, such as most elements' outer s, or in no orbital, as between the atoms. At the Fermi level it is so large that the named shells are a poor description. Most metals' empty p shells aren't projected on, so their neighbours' counts and shares take in part of that weight.", "The remaining notes are on the crystal's structure and ground state.", "Another structure of this formula, one from Alexandria in space group Cmcm, lies 16 meV per atom below the crystal."]}, "run_times": {"this_property": ["Our DFT code, r²SCAN single point with density of states, 2 runs (4 atoms, 10×10×10 k-mesh, 18×18×18 k-mesh for the density of states): 47 s each on 4 vCPUs (AMD EPYC).", "Of these, the runs added for the analysis of the shells (methods run: r²SCAN) used 3.1 vCPU-minutes.", "Of these, the runs added for the analysis of the Fermi level (methods run: r²SCAN) used 3.1 vCPU-minutes.", "A calculation may also rest on runs that weren't added for it."]}}